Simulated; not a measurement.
{"material": "amorphous SiO₂/largely crystalline HfO₂ with an oxide layer of 75% Ba and 25% Lu", "family": "dipole layers between amorphous silica and largely crystalline hafnia", "design": {"dopant": "Ba", "codopant": "Lu", "share": 25}, "added_cations_1e14_per_cm2": {"Ba": 5.44, "Lu": 1.81}, "method": "Learned potentials made this structure. NEP89 quenched the two films, and PET-MAD relaxed them, and then, with every mass set to 25 u, melted the middle of the stack at 5000 K, held it at 3200 K for 4.5 ps, cooled it to 1400 K in 9 ps and then to 100 K, and relaxed it. r²SCAN at 500 eV (PAW, Γ point, dipole correction) then relaxed it for up to 12 steps, towards 0.12 eV/Å. Atoms tagged 0 stayed where the potentials put them, and those tagged 2 moved as one body. The undoped stacks' and crystalline oxides' values were calculated beforehand in the DFT code, with the same PAW files. A threshold shift is the vacuum step of a blank, which is the same stack with a layer of HfO₂, less this stack's.", "check_against_measurements": "This method missed its check: for six elements, differences between mean shifts were 0.32 V off, where 0.25 was allowed and predicting no change gives 0.44. That supports a large change's direction, and not its size. The other quantities are unchecked. No measured shift was compared for Ba. No measured shift was compared for Lu.", "limits": "There is no silicon channel, gate metal or fixed charge, and the layer was put at the interface by hand. The potentials have no explicit long-range electrostatics. PET-MAD's energies favour large dipoles more than r²SCAN's do, so it probably exaggerates differences between layers. The slab's free faces can set its gap. The melt's height is fixed by an assumed volume for each oxide, which the added thickness mostly repeats.", "note": "This is one small glass. Its step scatters from glass to glass by 0.6 to 1.2 V, depending on the layer, so only the mean of many is a prediction. A state's shares are as the DFT code divides it among the atoms, and another division would give other shares.", "zero_of_the_shifts": "The blank only adds HfO₂ to HfO₂, which should shift nothing, yet its vacuum step lies 0.26 ± 0.05 V from that of the stack with no layer, for an unknown cause. So the zero of these shifts is unsure by about that much, and those from the blank were mostly more negative than the measured ones.", "threshold_shift_of_all_cells_V": {"mean": -1.091, "standard_error": 0.083, "cells": 128, "mean_from_the_stack_with_no_layer": -0.827}, "r2SCAN": {"vacuum_step_hafnia_less_silica_eV": 0.07, "slab_gap_eV": 4.089, "highest_filled_state_shares": {"O": 0.96, "Si": 0.0, "Hf": 0.04, "Ba": 0.0, "Lu": 0.0}, "lowest_empty_state_shares": {"O": 0.67, "Si": 0.24, "Hf": 0.04, "Ba": 0.04, "Lu": 0.01}, "threshold_shift_V": -1.59, "largest_force_left_eV_per_angstrom": 0.07, "dopants": {"Ba": {"effective_coordination_number": 5.56, "oxygen_bond_angstrom": 2.715, "share_of_its_oxygens_on_Si": 0.42, "share_of_its_oxygens_on_Hf": 0.62}, "Lu": {"effective_coordination_number": 5.43, "oxygen_bond_angstrom": 2.209, "share_of_its_oxygens_on_Si": 0.2, "share_of_its_oxygens_on_Hf": 0.7}}, "Si_O_Si_bridges": 45, "oxygens_on_one_Si": 7, "O_O_bonds": 0}, "structure_from_the_learned_potentials": {"cell_angstrom": [10.5, 10.5, 30.0], "elements": "O Si O Si O O O Si O O Si Si O O Si Si O Si O Si O O O O O O Si O O Si Si O Si O O O O O O O O O Si O Si Si Si Si O O O O O O O O Si Si O O O O Si Si O O Si O O O O Si O O Hf O Hf O O O O O O O Hf Hf O Hf O O O O O O O O O O O Hf O Hf O O O Hf Hf O Hf O Hf O O O O Hf O O O O O Hf Hf Hf O Hf O Hf O O O O O Hf Hf O Hf Hf Hf O Hf O Hf O O O Ba Lu O Ba O Ba O O Ba Lu Ba O O O Ba", "tags": "10011010111001110001011000111001110010000001100101111000100010110011111012112111111111122212211122222221211122212221212122211111222121122221112211111111111111111", "positions_angstrom": [[6.284, 1.431, 12.261], [8.084, 5.656, 6.839], [2.458, 1.23, 8.035], [1.442, 1.014, 12.316], [4.141, 6.309, 10.22], [4.621, 7.228, 5.744], [2.526, 3.156, 10.04], [8.967, 0.831, 7.423], [3.607, 7.242, 12.793], [6.472, 8.526, 11.149], [2.812, 3.465, 11.572], [7.81, 8.662, 7.04], [7.625, 8.585, 8.673], [8.188, 6.67, 10.861], [3.143, 6.508, 11.493], [6.813, 9.401, 9.814], [8.011, 5.58, 8.467], [2.859, 3.557, 6.006], [8.404, 7.239, 6.512], [8.769, 4.085, 14.951], [5.014, 1.647, 7.481], [8.746, 8.092, 12.882], [1.237, 0.743, 10.701], [6.356, 9.006, 6.408], [0.539, 3.223, 8.203], [4.599, 8.04, 8.207], [5.818, 2.744, 11.388], [9.344, 4.492, 10.629], [9.372, 5.488, 15.498], [5.016, 5.669, 6.158], [3.93, 6.607, 8.633], [7.659, 0.138, 10.453], [1.223, 7.405, 9.422], [2.608, 5.012, 11.984], [9.648, 1.973, 6.474], [4.716, 5.544, 7.736], [2.541, 0.21, 13.177], [10.43, 6.488, 9.191], [6.643, 5.344, 6.074], [5.637, 10.237, 8.997], [2.336, 6.854, 8.391], [2.965, 3.714, 7.617], [6.07, 1.26, 8.628], [8.763, 2.132, 11.603], [7.446, 7.477, 12.082], [10.417, 3.417, 6.684], [4.815, 8.59, 6.678], [9.683, 9.556, 12.895], [9.85, 0.458, 8.717], [9.932, 9.564, 11.227], [8.231, 10.436, 13.109], [1.785, 2.616, 12.456], [1.748, 7.172, 10.946], [3.967, 4.629, 5.411], [7.546, 1.38, 7.981], [0.984, 8.976, 9.283], [7.791, 0.873, 11.891], [3.644, 0.997, 6.893], [3.87, 9.921, 6.463], [9.304, 4.615, 6.454], [4.37, 3.176, 11.938], [1.226, 3.705, 5.702], [8.997, 5.843, 9.739], [8.517, 3.718, 11.803], [8.76, 9.914, 6.635], [3.258, 1.998, 5.646], [0.19, 10.231, 9.941], [6.532, 6.861, 13.213], [5.84, 2.327, 9.835], [6.894, 3.93, 11.67], [0.084, 0.683, 13.162], [2.073, 2.758, 8.569], [10.223, 10.277, 16.288], [3.215, 9.168, 22.767], [4.62, 9.249, 17.44], [5.757, 3.663, 18.866], [1.463, 8.054, 23.053], [1.442, 7.964, 20.897], [5.055, 7.932, 20.951], [2.871, 3.764, 17.358], [7.212, 3.783, 15.181], [1.436, 3.01, 20.929], [4.849, 2.118, 20.867], [4.687, 2.697, 15.79], [3.223, 0.764, 20.482], [3.267, 7.508, 20.242], [1.23, 0.249, 20.65], [10.214, 0.14, 24.156], [8.462, 4.238, 24.582], [4.961, 4.238, 24.589], [8.592, 8.278, 20.898], [8.465, 1.432, 24.531], [1.466, 9.492, 24.58], [10.224, 7.972, 18.707], [6.602, 0.01, 20.088], [3.528, 5.404, 19.901], [10.213, 9.168, 22.766], [8.462, 9.49, 24.582], [4.963, 6.681, 24.532], [3.215, 5.388, 24.158], [10.21, 1.391, 22.571], [3.215, 0.137, 24.158], [1.46, 6.682, 24.525], [8.459, 2.655, 20.814], [1.459, 1.434, 24.528], [10.334, 9.134, 20.202], [10.341, 1.806, 20.372], [0.15, 2.663, 18.572], [6.714, 0.138, 24.158], [3.216, 3.918, 22.767], [8.462, 2.802, 23.056], [7.472, 2.027, 17.934], [6.709, 3.919, 22.768], [3.215, 1.391, 22.576], [4.964, 9.489, 24.585], [2.222, 3.962, 19.243], [6.708, 6.642, 22.576], [4.916, 0.702, 17.552], [6.711, 9.17, 22.766], [3.884, 7.314, 18.271], [10.213, 6.64, 22.572], [8.462, 8.053, 23.056], [6.712, 5.387, 24.16], [1.184, 0.108, 15.062], [6.435, 8.678, 18.094], [5.303, 5.622, 18.717], [2.823, 1.877, 18.926], [6.76, 8.546, 20.045], [1.466, 4.24, 24.582], [3.215, 6.641, 22.574], [4.967, 1.432, 24.534], [1.793, 5.573, 15.252], [8.465, 6.679, 24.526], [3.306, 1.749, 16.912], [6.219, 3.239, 16.857], [10.214, 3.916, 22.766], [4.963, 8.051, 23.057], [1.465, 2.802, 23.054], [10.214, 5.388, 24.155], [3.53, 9.525, 19.533], [6.662, 1.932, 19.99], [2.741, 10.089, 16.308], [4.962, 2.801, 23.058], [6.712, 1.393, 22.574], [5.119, 8.505, 15.694], [0.267, 8.91, 13.976], [4.352, 5.329, 14.572], [0.915, 4.092, 16.421], [1.621, 1.973, 15.736], [1.356, 7.555, 16.927], [0.916, 5.204, 18.42], [0.363, 6.32, 13.303], [6.891, 6.429, 19.461], [9.044, 4.162, 13.277], [7.495, 7.491, 15.91], [9.429, 1.388, 17.358], [4.785, 9.431, 13.396], [9.599, 2.935, 15.741], [9.484, 0.286, 19.347], [5.802, 5.316, 16.829], [9.343, 5.681, 20.094]]}, "structure_after_r2SCAN": {"cell_angstrom": [10.5, 10.5, 30.0], "elements": "O Si O Si O O O Si O O Si Si O O Si Si O Si O Si O O O O O O Si O O Si Si O Si O O O O O O O O O Si O Si Si Si Si O O O O O O O O Si Si O O O O Si Si O O Si O O O O Si O O Hf O Hf O O O O O O O Hf Hf O Hf O O O O O O O O O O O Hf O Hf O O O Hf Hf O Hf O Hf O O O O Hf O O O O O Hf Hf Hf O Hf O Hf O O O O O Hf Hf O Hf Hf Hf O Hf O Hf O O O Ba Lu O Ba O Ba O O Ba Lu Ba O O O Ba", "tags": "10011010111001110001011000111001110010000001100101111000100010110011111012112111111111122212211122222221211122212221212122211111222121122221112211111111111111111", "positions_angstrom": [[6.304, 1.461, 12.253], [8.084, 5.656, 6.839], [2.458, 1.23, 8.035], [1.438, 1.042, 12.227], [4.158, 6.304, 10.204], [4.621, 7.228, 5.744], [2.551, 3.178, 10.021], [8.967, 0.831, 7.423], [3.638, 7.307, 12.729], [6.457, 8.455, 11.104], [2.824, 3.486, 11.559], [7.81, 8.662, 7.04], [7.625, 8.585, 8.673], [8.26, 6.645, 10.867], [3.159, 6.53, 11.47], [6.798, 9.383, 9.814], [8.011, 5.58, 8.467], [2.859, 3.557, 6.006], [8.404, 7.239, 6.512], [8.793, 4.039, 14.762], [5.014, 1.647, 7.481], [8.687, 8.124, 12.862], [1.217, 0.781, 10.618], [6.356, 9.006, 6.408], [0.539, 3.223, 8.203], [4.599, 8.04, 8.207], [5.826, 2.757, 11.371], [9.368, 4.433, 10.499], [9.39, 5.41, 15.387], [5.016, 5.669, 6.158], [3.93, 6.607, 8.633], [7.627, 0.112, 10.465], [1.22, 7.407, 9.414], [2.633, 5.035, 11.957], [9.648, 1.973, 6.474], [4.716, 5.544, 7.736], [2.57, 0.224, 13.01], [10.43, 6.488, 9.191], [6.643, 5.344, 6.074], [5.637, 10.237, 8.997], [2.336, 6.854, 8.391], [2.965, 3.714, 7.617], [6.07, 1.26, 8.628], [8.774, 2.108, 11.52], [7.439, 7.43, 12.049], [10.417, 3.417, 6.684], [4.815, 8.59, 6.678], [9.678, 9.55, 12.835], [9.85, 0.458, 8.717], [9.899, 9.551, 11.171], [8.257, 10.467, 13.106], [1.759, 2.642, 12.4], [1.757, 7.172, 10.924], [3.967, 4.629, 5.411], [7.546, 1.38, 7.981], [0.984, 8.976, 9.283], [7.795, 0.878, 11.881], [3.644, 0.997, 6.893], [3.87, 9.921, 6.463], [9.304, 4.615, 6.454], [4.377, 3.18, 11.916], [1.226, 3.705, 5.702], [9.016, 5.828, 9.717], [8.536, 3.695, 11.684], [8.76, 9.914, 6.635], [3.258, 1.998, 5.646], [0.182, 10.228, 9.92], [6.553, 6.737, 13.144], [5.813, 2.317, 9.823], [6.92, 3.935, 11.568], [0.095, 0.664, 13.064], [2.073, 2.758, 8.569], [10.294, 10.192, 16.112], [3.224, 9.24, 22.404], [4.631, 9.225, 17.194], [5.81, 3.66, 18.594], [1.471, 8.126, 22.69], [1.452, 7.993, 20.533], [5.056, 7.97, 20.604], [2.939, 3.769, 17.061], [7.24, 3.715, 14.923], [1.418, 3.081, 20.583], [4.849, 2.117, 20.508], [4.718, 2.664, 15.491], [3.246, 0.741, 20.155], [3.277, 7.475, 19.932], [1.249, 0.284, 20.312], [10.222, 0.213, 23.792], [8.471, 4.311, 24.218], [4.97, 4.31, 24.226], [8.617, 8.313, 20.567], [8.473, 1.505, 24.167], [1.474, 9.565, 24.216], [10.174, 7.978, 18.384], [6.598, 0.004, 19.786], [3.599, 5.387, 19.633], [10.221, 9.24, 22.403], [8.47, 9.562, 24.218], [4.971, 6.753, 24.169], [3.223, 5.46, 23.794], [10.219, 1.463, 22.208], [3.224, 0.21, 23.795], [1.468, 6.754, 24.161], [8.487, 2.707, 20.467], [1.468, 1.506, 24.165], [10.338, 9.156, 19.859], [10.36, 1.84, 20.03], [0.157, 2.674, 18.207], [6.722, 0.211, 23.795], [3.224, 3.991, 22.404], [8.47, 2.875, 22.692], [7.482, 1.986, 17.634], [6.718, 3.992, 22.405], [3.223, 1.464, 22.212], [4.972, 9.561, 24.222], [2.31, 3.975, 18.958], [6.716, 6.714, 22.213], [4.944, 0.696, 17.291], [6.719, 9.242, 22.402], [3.922, 7.266, 17.962], [10.221, 6.713, 22.208], [8.47, 8.126, 22.692], [6.72, 5.46, 23.796], [1.251, 0.048, 14.902], [6.467, 8.698, 17.81], [5.365, 5.612, 18.447], [2.814, 1.869, 18.627], [6.786, 8.546, 19.749], [1.474, 4.312, 24.218], [3.223, 6.714, 22.211], [4.975, 1.504, 24.171], [1.764, 5.553, 15.033], [8.473, 6.752, 24.162], [3.347, 1.745, 16.638], [6.234, 3.203, 16.587], [10.223, 3.989, 22.403], [4.972, 8.124, 22.693], [1.473, 2.875, 22.691], [10.222, 5.46, 23.791], [3.503, 9.498, 19.178], [6.685, 1.922, 19.696], [2.828, 10.028, 16.051], [4.971, 2.873, 22.695], [6.72, 1.466, 22.211], [5.133, 8.418, 15.47], [0.313, 8.866, 13.82], [4.351, 5.418, 14.48], [0.911, 4.037, 16.204], [1.634, 1.924, 15.512], [1.371, 7.51, 16.688], [0.996, 5.221, 18.17], [0.32, 6.306, 13.168], [6.958, 6.441, 19.141], [9.1, 4.191, 13.112], [7.526, 7.429, 15.754], [9.431, 1.345, 17.062], [4.801, 9.494, 13.308], [9.64, 2.85, 15.444], [9.476, 0.308, 19.045], [5.888, 5.294, 16.574], [9.404, 5.67, 19.814]]}, "run_times": ["melt and quench of 2 cells with the learned potential PET-MAD, 64 runs (161 atoms): 1,954 to 5,116 s each on 4 vCPUs (AMD EPYC, Intel Xeon).", "r²SCAN relaxation, 128 runs (161 atoms): 110 to 1,022 s each on 16 vCPUs (AMD EPYC, Intel Xeon).", "HSE06 single point, 4 runs (161 atoms): 421 to 685 s each on 16 vCPUs (AMD EPYC, Intel Xeon)."]}